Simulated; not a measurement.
{"formula": "Cr4PtGa17", "space_group": "F-43m", "property": "relaxed structure and formation energy", "method": {"name": "r²SCAN", "program": "dft", "known_error": "On magnetic metals in our tests, it missed measured formation enthalpies by 0.08 eV per atom and volumes by 2% on average. Its competing phases and elements may have used any of our builds. Put on one zero, their energies agreed within 0.13 meV per atom in nine of ten, but about one magnetic run in fifty ended in another state."}, "notes": ["A learned potential took the relaxation's first steps, and DFT finished it. No distortion of lower symmetry was looked for, except any that an order of spins or orbitals brings, so the crystal may be unstable against one.", "The values with spin–orbit coupling rest on a further run, with no atom moved and the spins started along c. All the others leave it out.", "The hull is built from a list of measured and predicted phases of these elements, in the same method. Most of those were relaxed by a learned potential and then loosely by DFT, which in a few left the potential's cell as it was.", "In our tests the cohesive energies of 22 transition metals missed by 0.4 eV per atom on average, and a compound carries its elements' errors in proportion.", "The states at the Fermi level are averaged over about 0.1 eV.", "A label such as Ga1 counts that element's sites, in the structure's order.", "The formation energy is relative to antiferromagnetic bcc Cr, fcc Pt and α-Ga.", "Our list of phases has no other structure of this formula, so none was compared.", "r²SCAN puts the magnetic metals Cr, Fe and Co too low in energy beside many of their compounds, so one that has been made can seem unstable, most of all where that element is among its competing phases. In our tests, the formation energies of CoSb, Co₂P, Zr₂Co, HfCo₂, FeGe, FeSi and Cr₃Si lay about 0.1 to 0.2 eV per atom above measured ones, but those of Pt's alloys with Cr or Fe (CrPt₃, FePt, FePt₃ and Fe₃Pt) lay about as far below.", "r²SCAN can give a metal moments that are too large, or that the real one lacks, and can choose the wrong order."], "caution": "Some of these results are doubtful; see the notes after them.", "structure": {"cell": {"a": 11.317}, "sites": [["Cr", "16e", 0.5945, 0.5945, 0.5945], ["Pt", "4a", 0, 0, 0], ["Ga", "4c", 0.25, 0.25, 0.25], ["Ga", "16e", 0.3724, 0.3724, 0.3724], ["Ga", "24f", 0.216, 0, 0], ["Ga", "24g", 0.5665, 0.25, 0.25]], "relaxed_in": "r²SCAN", "before_relaxation": {"source": "a calculated one from the Open Quantum Materials Database", "space_group": "F-43m", "cell": {"a": 11.362}, "sites": [["Cr", "16e", 0.5946, 0.5946, 0.5946], ["Pt", "4a", 0, 0, 0], ["Ga", "4c", 0.25, 0.25, 0.25], ["Ga", "16e", 0.3729, 0.3729, 0.3729], ["Ga", "24f", 0.2169, 0, 0], ["Ga", "24g", 0.5665, 0.25, 0.25]]}}, "values": {"formation_energy_eV_per_atom": -0.138, "energy_above_hull_meV_per_atom": 39, "cohesive_energy_eV_per_atom": 3.22, "band_gap_eV": 0.0, "states_at_fermi_level_per_eV_per_atom": 0.37, "unenhanced_sommerfeld_coefficient_mJ_per_K2_per_mol_of_atoms": 0.87, "density_g_per_cm3": 7.28, "volume_Å3_per_atom": 16.47, "magnetic_order": "antiferromagnetic", "kind_of_order_is_decided_in_this_method": false, "net_moment_μB_per_formula_unit": 0.0, "formation_energy_with_spin_orbit_eV_per_atom": -0.137, "band_gap_with_spin_orbit_eV": 0.0, "states_at_fermi_level_with_spin_orbit_per_eV_per_atom": 0.36, "dimensions_of_bonding": 3, "is_polar": false, "nearest_neighbours_Å": {"Ga–Ga": 2.4, "Pt–Ga": 2.44, "Cr–Ga": 2.51}, "neighbours": {"Cr": "9 Ga (3 at 2.51, 3 at 2.57 and 3 at 2.62 Å) and 3 Cr at 3.03 Å [icosahedron]", "Pt": "6 Ga at 2.44 Å [octahedron]", "Ga1": "4 Ga at 2.40 Å [tetrahedron]", "Ga2": "7 Ga (1 at 2.40, 3 at 2.70 and 3 at 2.94 Å) and 3 Cr at 2.57 Å", "Ga3": "1 Pt at 2.44 Å, 2 Cr at 2.62 Å and 6 Ga (2 at 2.70 and 4 at 2.95 Å)", "Ga4": "2 Cr at 2.51 Å (165° apart) and 10 Ga (6 at 2.94 and 4 at 2.95 Å)"}, "lowest_mixture_of_other_formulas": [{"formula": "CrGa4", "space_group": "Im-3m", "share_of_atoms": 0.833, "formation_energy_eV_per_atom": -0.105, "structure_is_from": "the Materials Project"}, {"formula": "PtGa2", "space_group": "Fm-3m", "share_of_atoms": 0.136, "formation_energy_eV_per_atom": -0.63, "structure_is_from": "the Materials Project"}, {"formula": "CrGa", "space_group": "P4/mmm", "share_of_atoms": 0.03, "formation_energy_eV_per_atom": -0.126, "structure_is_by_analogy": true}], "energy_above_that_mixture_meV_per_atom": 39}, "measured": ["Measured on Cr4PtGa17 (rhombohedral half-Heusler-type with breathing pyrochlore Cr lattice, R3m): saturation moment per atom 0.04273 μB (2 K, VSM magnetisation).", "Measured on Cr4PtGa17 (rhombohedral half-Heusler-type with breathing pyrochlore Cr lattice, R3m): saturation moment per atom 0.04545 μB (2 K, VSM magnetisation)."], "notes_on_the_results": {"notes": ["The magnetic order is undecided, since the lowest states are too close to rank with confidence."]}, "run_times": {"relaxation_and_ground_state": ["The learned potential PET-OMat, first guess at the structure, which DFT may not use (22 atoms): 12 s on 4 vCPUs (AMD EPYC).", "r²SCAN single point, 6 runs (22 atoms): from 24 s (5×5×5 k-mesh, light settings) to 55 s (3×3×3 k-mesh, spin-polarised) on 4 vCPUs (Intel Xeon), summing to 4.7 min.", "r²SCAN single point, 19 runs (spin-polarised): from 13 s (22 atoms, 5×5×5 k-mesh, light settings) to 2.6 min (22 atoms, 6×6×6 k-mesh) on 16 vCPUs, summing to 22 min.", "r²SCAN relaxation, 7 runs (spin-polarised): from 34 s (22 atoms, 5×5×5 k-mesh, 5 steps) to 9.6 min (44 atoms, 64 k-points, 13 steps) on 16 vCPUs, summing to 16 min.", "r²SCAN single point with band energies (22 atoms, 6×6×6 k-mesh, bands at 95 k-points, spin-polarised): 2.5 min on 16 vCPUs (Intel Xeon).", "r²SCAN single point with density of states (22 atoms, 75 k-points, 600-point k-mesh for the density of states, spin-polarised): 45 s on 16 vCPUs (AMD EPYC).", "r²SCAN+SOC single point with density of states (22 atoms, 75 k-points, 600-point k-mesh for the density of states): 11 min on 16 vCPUs (Intel Xeon).", "Together these used 14 vCPU-hours."]}}